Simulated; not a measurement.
{"material": "a (001) superlattice of anatase TiO₂ and SnO₂, with 3 and 1 planes of cations in turn, stress-free", "wanted": "its energy against competing phases", "series": ["a (001) superlattice of anatase TiO₂ and SnO₂, stress-free: the number of planes of each changes", "a (001) superlattice of anatase TiO₂ and another oxide, with 3 and 1 planes of cations in turn, stress-free: that oxide changes", "a (hkl) superlattice of anatase TiO₂ and SnO₂, with 3 and 1 planes of cations in turn, stress-free: the layers' plane changes"], "method": "Plane-wave PAW DFT in VASP 6.6.1 (a patched build, r10), at 0 K and without spin, in a neutral periodic cell, Ti₆Sn₂O₁₆. It has a cutoff of 600 eV, mostly the GW potentials, a correction for Pulay stress, and 8 k-points, moved a quarter of a step off Γ. The learned potential PET-MAD searched for distortions from 34 shaken starts, and PBEsol relaxed its lowest minimum. Each functional relaxed the atoms and the lattice itself, and went on downhill wherever a vibration at Γ was unstable, alone or with a strain, whose stiffness was taken from the learned potential. So only distortions with this cell's period were tried. Each other phase has its own search and relaxations, in a cell and on a k-mesh of its own. HSE06's energies are for the r²SCAN+rVV10 structures, as PBEsol's on a fine k-mesh plus the hybrid's change from it on a coarse one.", "definitions": "A formula unit is that of the undoped host, TiO₂, with its share of any added or missing atoms. Energies have no zero-point or thermal part, and no surfaces. A cell's framework is the bonds of the cations on Ti's sites, up to 1.3 times each one's mean length. The cell counts as its phase while it keeps most of the ideal framework's bonds, gains few others, and keeps roughly its shape, so it may be tilted, distorted, or rebuilt around a dopant. Coordinations are Hoppe's effective ones. Other compounds of these elements, which weren't tried, may lie lower.", "known_errors": ["Against measurements, where the first method is judged by marks that were set beforehand.", "The enthalpy from undoped rutile to anatase, brookite and α-PbO₂-type TiO₂, in r²SCAN+rVV10, PBEsol, the LDA and HSE06: 3 changes are off by 169%, 287%, 240% and 305% of their mean size (mark 50%); the sign is right in 0, 0, 0 and 0 of 3 (mark 100%). That misses.", "No superlattice has a check against measurements.", "No energy of splitting has a check against measurements.", "In four cases, finer k-meshes moved these energies by up to 1.5 meV per formula unit (6% of that difference), and HSE06's by up to 4 meV (1% of that one).", "The learned potential slightly favours polar forms. Of the first 135 cells that were searched again from another seed, two ended lower, by 1 and 4 meV per formula unit. "], "a_formula_unit_could_split_into": {"anatase TiO₂": 0.75, "rutile SnO₂": 0.25}, "its energy over the compounds into which it could split, in meV per formula unit": {"r²SCAN+rVV10": 141.3, "PBEsol": 117.4, "LDA": 133.0, "HSE06": 116.0, "methods_agree_on_the_sign": "yes"}, "each_phase_in_r²SCAN+rVV10": {"anatase": {"space_group": "P-4m2", "a_b_c_A": [3.811, 3.811, 9.847], "volume_per_formula_unit_A3": 35.75, "mean_bond_A_and_coordination": {"Ti": [1.957, 6.0], "Sn": [2.024, 5.8]}, "framework's_bonds": {"ideal": 48, "lost": 0, "new": 0}, "largest_shift_from_an_ideal_site_A": 0.16, "HSE06_gap_eV": 3.69}, "anatase TiO₂": {"space_group": "I4_1/amd", "a_b_c_A": [3.775, 3.775, 9.528], "volume_per_formula_unit_A3": 33.94, "mean_bond_A_and_coordination": {"Ti": [1.945, 6.0]}, "framework's_bonds": {"ideal": 48, "lost": 0, "new": 0}, "largest_shift_from_an_ideal_site_A": 0.0, "HSE06_gap_eV": 3.69}, "rutile SnO₂": {"space_group": "P4_2/mnm", "a_b_c_A": [4.747, 4.747, 3.201], "volume_per_formula_unit_A3": 36.07, "mean_bond_A_and_coordination": {"Sn": [2.061, 6.0]}, "framework's_bonds": {"ideal": 48, "lost": 0, "new": 0}, "largest_shift_from_an_ideal_site_A": 0.01, "HSE06_gap_eV": 2.91}}, "run_times": ["a search with the learned potential PET-MAD, 3 runs (24 atoms): 56 to 78 s each on 16 vCPUs (AMD EPYC, Intel Xeon).", "PBEsol relaxation in VASP, 6 runs (24 atoms): 152 to 585 s each on 16 vCPUs (AMD EPYC, Intel Xeon).", "PBEsol forces on displaced atoms in VASP, 3 runs (24 atoms): 558 to 885 s each on 16 vCPUs (AMD EPYC).", "r²SCAN+rVV10 relaxation in VASP, 4 runs (24 atoms): 640 to 1,258 s each on 16 vCPUs (AMD EPYC, Intel Xeon).", "PBEsol permittivity and Born charges by perturbation theory in VASP, 4 runs (24 atoms): 632 to 1,533 s each on 16 vCPUs (AMD EPYC).", "r²SCAN+rVV10 forces on displaced atoms in VASP, 4 runs (24 atoms): 772 to 1,605 s each on 16 vCPUs (AMD EPYC, Intel Xeon).", "r²SCAN+rVV10 relaxation under constant forces in VASP (24 atoms): 566 s on 16 vCPUs (AMD EPYC).", "r²SCAN+rVV10 levels on a fine mesh in VASP (24 atoms): 432 s on 16 vCPUs (Intel Xeon).", "PBEsol relaxation under constant forces in VASP (24 atoms): 135 s on 16 vCPUs (AMD EPYC).", "PBEsol levels on a fine mesh in VASP, 4 runs (24 atoms): 203 to 447 s each on 16 vCPUs (AMD EPYC, Intel Xeon).", "LDA relaxation in VASP, 3 runs (24 atoms): 147 to 320 s each on 16 vCPUs (AMD EPYC, Intel Xeon).", "LDA forces on displaced atoms in VASP, 3 runs (24 atoms): 302 to 532 s each on 16 vCPUs (AMD EPYC).", "LDA permittivity and Born charges by perturbation theory in VASP (24 atoms): 658 s on 16 vCPUs (AMD EPYC).", "LDA relaxation under constant forces in VASP (24 atoms): 160 s on 16 vCPUs (AMD EPYC).", "LDA levels on a fine mesh in VASP (24 atoms): 221 s on 16 vCPUs (AMD EPYC).", "HSE06 single point in VASP, 3 runs (24 atoms): 485 to 854 s each on 32 vCPUs (AMD EPYC, Intel Xeon).", "dielectric-dependent hybrid single point in VASP (24 atoms): 823 s on 32 vCPUs (AMD EPYC)."]}